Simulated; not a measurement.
{"formula": "Na4Ti5O12", "space_group": "C2/m", "property": "Seebeck coefficient against doping and temperature", "of": {"carriers": "holes"}, "method": {"name": "Boltzmann equation at a constant relaxation time, on r²SCAN's bands with spin–orbit coupling", "program": "The DFT code and BoltzTraP2 26.3.1", "known_error": "In our only tests with gaps over 1 eV in r²SCAN, on three oxides and TiCoSb, whose gaps reach 2.2 eV, it fell short of all 14 measured coefficients, typically by a third. Our checks add no k-points between the lines that a note describes, so a value can occasionally be off by several times what they show, above all where many bands cross near an edge, as in a supercell."}, "notes": ["Each mass is that of one parabolic band with as many holes and the same conductivity or Seebeck coefficient.", "The values without an axis are for grains of all orientations side by side. In so low a symmetry the axes are the conductivity's principal ones, which are found anew at each doping and temperature.", "While one sign of carrier conducts, the coefficient depends on how the relaxation time changes with energy, and not on its length. The second set of values has scattering in proportion to the density of states, which in doped crystals missed measurements by more, nearly always falling short, and sometimes had the wrong sign.", "Doping only moves the Fermi level in the static crystal's bands, which is crude at 10²¹ per cm³. Phonon drag and polarons are left out, and whether the crystal can be so doped or so heated isn't calculated.", "The remaining notes are on the crystal's structure and ground state.", "In a wide-gap oxide of Ti, V, Nb, Ta, Mo or W, the gap in r²SCAN is typically 0 to 15% below the measured edge of absorption, by our tests."], "caution": "Some of these results are doubtful; see the notes after them.", "structure": {"cell": {"a": 26.535, "b": 2.957, "c": 6.245, "beta": 94.55}, "sites": [["Na", "4i", 0.0803, 0, 0.3849], ["Na", "4i", 0.1919, 0, 0.6006], ["Ti", "2a", 0, 0, 0], ["Ti", "4i", 0.2074, 0, 0.1077], ["Ti", "4i", 0.4034, 0, 0.1467], ["O", "4i", 0.0486, 0, 0.7784], ["O", "4i", 0.1351, 0, 0.0127], ["O", "4i", 0.282, 0, 0.1106], ["O", "4i", 0.2932, 0, 0.7004], ["O", "4i", 0.3768, 0, 0.3882], ["O", "4i", 0.4592, 0, 0.8703]], "relaxed_in": "r²SCAN", "starting_structure": "a calculated one from the Open Quantum Materials Database"}, "values": {"net_doping_per_cm3": [1e+18, 1e+19, 1e+20, 1e+21], "seebeck_coefficient_microvolt_per_K": {"300 K": [724, 526, 327, 127], "600 K": [793, 595, 396, 203], "900 K": [852, 653, 456, 262]}, "seebeck_coefficient_with_scattering_by_density_of_states_microvolt_per_K": {"300 K": [709, 511, 313, 115], "600 K": [764, 566, 368, 170], "900 K": [813, 615, 417, 222]}, "seebeck_coefficient_by_axis_microvolt_per_K": {"best conducting": {"300 K": [717, 519, 320, 115], "600 K": [763, 564, 366, 166], "900 K": [803, 604, 406, 209]}, "second": {"300 K": [740, 541, 344, 157], "600 K": [847, 649, 451, 262], "900 K": [912, 714, 516, 321]}, "third": {"300 K": [738, 540, 342, 142], "600 K": [805, 607, 409, 214], "900 K": [844, 645, 447, 250]}}, "conductivity_over_relaxation_time_1e18_per_ohm_m_s": {"300 K": [0.0075, 0.075, 0.74, 6.5], "600 K": [0.0053, 0.053, 0.52, 4.8], "900 K": [0.0042, 0.042, 0.42, 4.0]}, "conductivity_over_relaxation_time_by_axis_1e18_per_ohm_m_s": {"best conducting": {"300 K": [0.015, 0.15, 1.5, 13], "600 K": [0.0095, 0.095, 0.94, 8.1], "900 K": [0.0063, 0.063, 0.62, 5.6]}, "second": {"300 K": [0.0054, 0.053, 0.53, 4.9], "600 K": [0.005, 0.05, 0.5, 5.0], "900 K": [0.0053, 0.053, 0.53, 5.3]}, "third": {"300 K": [0.0016, 0.016, 0.16, 1.5], "600 K": [0.0013, 0.013, 0.13, 1.2], "900 K": [0.001, 0.01, 0.1, 0.97]}}, "fermi_level_below_the_valence_band_top_eV": {"300 K": [-0.17, -0.11, -0.05, 0.03], "600 K": [-0.38, -0.26, -0.14, -0.01], "900 K": [-0.62, -0.44, -0.26, -0.07]}, "conductivity_mass_in_electron_masses": {"300 K": [3.8, 3.8, 3.8, 4.3], "600 K": [5.3, 5.4, 5.4, 5.9], "900 K": [6.7, 6.7, 6.7, 7.1]}, "seebeck_mass_in_electron_masses": {"300 K": [6.0, 6.0, 5.9, 4.9], "600 K": [5.1, 5.1, 5.1, 4.9], "900 K": [5.3, 5.3, 5.3, 5.4]}, "highest_power_factor_over_relaxation_time_1e10_W_per_m_K2_s": {"300 K": 12, "600 K": 20, "900 K": 27}, "doping_at_that_power_factor_per_cm3": {"300 K": 5e+20, "600 K": 1e+21, "900 K": 1e+21}, "seebeck_coefficient_at_that_power_factor_microvolt_per_K": {"300 K": 188, "600 K": 203, "900 K": 262}, "gap_of_these_bands_eV": 3.36}, "ground_state": {"method": "r²SCAN", "program": "dft", "energy_above_hull_meV_per_atom": 19, "magnetic_order": "none"}, "notes_on_the_results": {"notes": ["The bands have a gap of 3.36 eV, against a gap of 3.37 eV without spin–orbit coupling.", "The sums count the calculated bands' states within 1.2 eV of the band edges, with BoltzTraP2's limit on the Fermi function's argument (fd._FD_XMAX) set to 60. For the second set, our script finds the mean squared velocity at each energy in bins of 0.005 meV, on up to eight randomly shifted k-meshes.", "BoltzTraP2 interpolated the bands from 1,877 k-points that symmetry leaves distinct, and misses further points near the edges by about 2 meV. The crystal's lattice planes lie up to 13.2 Å apart, so each k-point near a band edge was put on a line of 16 across the zone, at right angles to those planes. As a check, the sums were repeated with lines of half as many, and with a Fourier series that is smoother from one line to the next, each time with other random shifts. That changes the given tables of Seebeck coefficients and conductivities by 3% or less, with a coefficient's size taken as at least 86 μV/K and at most 500.", "The highest power factor is sought among the dopings of 10¹⁷ to 10²¹ per cm³ that give the coefficient the carriers' own sign, and leave the Fermi level within 0.5 eV of the gap. At 600 and 900 K it is still rising at one of those limits.", "The remaining notes are on the crystal's structure and ground state.", "The crystal lies 19 meV per atom above another structure of this formula, one from the Materials Project in space group P-3."]}, "run_times": {"this_property": ["r²SCAN+SOC single point with band energies, 2 runs (21 atoms, 60 k-points): 45 s (bands at 64 k-points) and 2.8 min (bands at 148 k-points) on 16 vCPUs (Intel Xeon).", "r²SCAN+SOC single point with band energies, 8 runs (21 atoms, 60 k-points): from 61 s (bands at 214 k-points) to 6.1 min (bands at 213 k-points) on 16 vCPUs (Intel Xeon), summing to 25 min.", "BoltzTraP2, band interpolation and Boltzmann transport, 3 runs (21 atoms, 24 bands): from 40 s (945 irreducible k-points) to 94 s (1,877 irreducible k-points) on 4 vCPUs (AMD EPYC), summing to 3.8 min.", "Together these used 7.9 vCPU-hours."]}}